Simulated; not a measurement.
{"formula": "Zn2Si2SbAs3", "space_group": "C2", "property": "point defect", "of": {"defect": "O on As's site", "site": ["As", "4c", 0.2499, 0.2658, 0.7359]}, "method": {"name": "HSE06 supercell at one k-point, with the atoms held where r²SCAN left them after a search in PBEsol, and corrected for its size", "program": "VASP 6.6.1, with our DFT code for the band gap and the permittivities, and pydefect 0.10.1 for the correction"}, "notes": ["Charges from +1 to −1 were calculated, in a supercell of 48 atoms whose images lie 10.6 Å apart. There, at one mean-value k-point, away from Γ, VASP relaxed twelve defect structures with PBEsol, and then, with r²SCAN, the best at each charge that the defect held. A relaxation stops, often at its first step in the second functional, once it is predicted to gain under 4 meV more in the first or 8 meV in the second, and that gain is counted. One that runs out of steps may have up to 50 meV left. The size correction (after Kumagai and Oba) uses a static permittivity of 13.1 to 13.9 by axis. Of two sites it is on the one that is lowest at a charge of +1, by 0.14 eV in PBEsol. Its other charges were started only there, and on another site its levels may differ.", "Only the nearest neighbours are listed, so longer bonds may be left out."], "caution": "The crystal's structure or ground state is in some doubt; see the notes after the results.", "structure": {"cell": {"a": 12.498, "b": 5.71, "c": 5.738, "beta": 116.67}, "sites": [["Zn", "4c", 0.1306, 0, 0.8673], ["Si", "4c", 0.1291, 0.5255, 0.3906], ["Sb", "2a", 0, 0.2702, 0], ["As", "2b", 0, 0.755, 0.5], ["As", "4c", 0.2499, 0.2658, 0.7359]], "relaxed_in": "r²SCAN", "starting_structure": "a calculated one, made by putting other elements into a structure from the Materials Project or the Crystallography Open Database and relaxing it with the learned potential PET-OMat"}, "values": {"host_band_gap_eV": 1.38, "stable_charges": [1, -1], "transition_levels": [{"charges": "+1/-1", "above_valence_band_eV": 0.91, "below_conduction_band_eV": 0.47}]}, "ground_state": {"method": "r²SCAN", "program": "our DFT code", "energy_above_hull_meV_per_atom": 32, "magnetic_order": "none"}, "notes_on_the_results": {"notes": ["VASP then ran HSE06 on three of the defect's structures and on the perfect cell, with the atoms held. Those are the states that were stable in r²SCAN or might become so, and the hybrid hasn't tested any other charge. The valence-band top is the perfect cell's highest level, moved by r²SCAN's step from its k-point to the true top, and the gap of 1.4 eV is HSE06's by our DFT code. These values leave out spin–orbit coupling, which narrows the ground state's gap by 0.09 eV.", "As the Fermi level rises through the gap, the defect's charge goes from +1 to −1. (+1/−1) lies 0.91 eV above the valence-band top and 0.47 eV below the conduction-band bottom. It takes more than one electron at once (negative U), and there the charge 0 lies 0.38 eV higher.", "Counting from the valence-band top, the study from r²SCAN's energies, in the same gap, has (+1/−1) at 0.81 eV.", "At a charge of +1, it has 2 Si at 1.70 Å, where As had 2 Si at 2.39 Å and 2 Zn at 2.48 Å (of which 2 Zn are now 3.69 Å away), and lies 1.0 Å off the site. At a charge of −1, it has 2 Si at 1.67 to 1.70 Å, where As had 2 Si at 2.39 Å and 2 Zn at 2.48 Å (of which 2 Zn are now 3.29 to 3.54 Å away), and lies 1.0 Å off the site, and one Si atom has moved 1.4 Å towards the defect's site.", "The remaining notes are on the crystal's structure and ground state.", "Without spin–orbit coupling, a narrow gap in r²SCAN of a compound of Sb, Te, Hg or Tl can be too wide as well as too narrow."], "on_the_method": {"known_error": "Twenty donors' levels were 0.13 eV from measured ones on average, but the eight deeper than 0.1 eV were 0.3 off and the worst 1.2."}}, "run_times": {"this_property": ["Our DFT code, r²SCAN single point (8 atoms, 48 k-points): 6 s on 4 vCPUs (AMD EPYC 9R45).", "Our DFT code, HSE06 single point with band energies (8 atoms, 75 k-points, bands at 2 k-points): 1.7 min on 16 vCPUs (AMD EPYC).", "Our DFT code, r²SCAN single point with band energies (8 atoms, 5×5×5 k-mesh, bands at 4 k-points): 13 s on 4 vCPUs (Intel Xeon 6975P-C).", "Our DFT code, r²SCAN DFPT Γ-point phonons, permittivity and Born charges with their ground state (8 atoms, 128 k-points, 432-point k-mesh for the density and further k-points of its own for the field's response): 4.8 min on 16 vCPUs (AMD EPYC).", "pydefect, finite-size charge corrections, 13 runs: 2 to 4 s each on 4 vCPUs (AMD EPYC), summing to 35 s.", "Its runs, timed or not, include those on the perfect crystal, and the semilocal search for the defect's structures."]}}